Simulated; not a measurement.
{"reaction": "CrI3 → CrI2 + I", "what": "Loss of I from chromium triiodide as a radical, in the gas", "about": "Each species is calculated as one uncharged molecule in vacuum, in its lowest form found, whatever its form in a real solid, liquid or vapour. Molecules are chosen to fill series, and some have never been made.", "series": ["Loss of I from MI3 as a radical, in the gas", "Loss of X from CrX3 as a radical, in the gas", "Loss of I from CrIₙ as a radical, in the gas"], "method": {"program": "The DFT code, in Gaussian basis sets, with all electrons and scalar relativity (X2C).", "structures": "Shapes, conformers and spins were searched with the learned potential OrbMol-v2. The lowest few of each spin were then relaxed in PBE0-D3(BJ), which also gave the harmonic vibrations. That used x2c-TZVPPall on C and H, and the energies' basis on other atoms.", "energies": "Single points on those structures, each with a search for lower electronic states, in x2c-TZVPPall (quadruple zeta from K on) with added diffuse functions, and with no counterpoise correction. Open shells are unrestricted, and so is a singlet where that lowers it. Each species has the spin that is lowest in ωB97M-V, which is the main method. ωB97M(2) is a double hybrid. Its second-order term can fail badly for a partly filled d shell, above all in the first row.", "CCSD(T)": "On restricted Hartree–Fock orbitals, in x2c-TZVPPall, plus MP2's change on going to x2c-QZVPPall with added diffuse functions. Hf to Hg instead have cc-pwCVTZ-PP and cc-pwCVQZ-PP, with core potentials. The valence is correlated, with any shells just under it, and the rest is frozen. It isn't extrapolated to a complete basis. Where CCSD(T)'s reference wasn't Hartree–Fock's lowest determinant, both runs of MP2 kept that reference, by maximum overlap. ", "thermal_terms": "An ideal gas at 1 bar, of rigid rotors with PBE0-D3(BJ)'s unscaled harmonic vibrations. The entropy of modes under about 100 cm⁻¹ is damped by Grimme's formula. Only one conformer counts, so entropies and free energies of floppy molecules are rough. All the methods share these terms, and the spin–orbit shift.", "charges_and_bond_orders": "Intrinsic charges and spin populations come from the DFT code's own form of intrinsic atomic orbitals, and bond orders are Wiberg–Mayer indices in similar orbitals.", "spin_orbit_coupling": "Its shift is that of self-consistent two-component PBE0, in a triple-zeta basis with spin–orbit core potentials on heavy atoms. A light degenerate radical has its first-order lowering instead, and a free F, Cl or Br atom has its hydride's shift plus that lowering (an atom's from the DFT code's built-in PBE atom)."}, "check_against_measurements": "On 30 measured transition metals' bond enthalpies (nearly all to F, Cl or methyl, and none of them to Zr or Hf), ωB97M-V is off by a mean of 18 kJ/mol (4.8%), and passes the marks that were set beforehand. Its changes between like molecules are 23% off, and 47 of the 49 clear ones have the right sign. The other methods' mean errors are PBE0-D3(BJ) 3.7%, r²SCAN-D4 6.2%, ωB97M(2) 5.3%, CCSD(T) 3.8% on 25. CCSD(T)'s leaves out 1 case with a free Cu atom or opposed spins, withheld by a rule made after this check showed that such values can be far off.", "check_of_the_search": "Of 139 random reactions that were searched again, with 2.5 times the effort and other random starts, 0 of 263 species and 2 of 32 saddles came out over 4 kJ/mol lower. The largest fall in a barrier was 41 kJ/mol (13%). The reaction enthalpies moved by a mean of 0.1 kJ/mol (0.04%). That leaves out 1 whose repeat hadn't ended.", "doubts": ["Some of these results are doubtful; see the notes after them."], "products_less_reactants": {"enthalpy_at_298_K_kJ_per_mol": {"ωB97M-V": 121.7, "PBE0-D3(BJ)": 155.4, "r²SCAN-D4": 183.8, "ωB97M(2)": 165.0, "CCSD(T)": 164.0}, "agreement": "The 5 values agree on its sign. They span 62 kJ/mol, or 51% of ωB97M-V's.", "its_parts_kJ_per_mol": {"ωB97M-V electronic energy": 154.8, "spin–orbit shift": -31.4, "PBE0-D3(BJ) zero-point energy": -2.4, "heating to 298 K": 0.6}, "PBE0-D3(BJ)_entropy_at_298_K_J_per_mol_K": 131, "ωB97M-V_Gibbs_energy_at_1_bar_kJ_per_mol": {"298 K": 83, "500 K": 54, "700 K": 26}, "D3(BJ)_dispersion's_part_of_PBE0's_value_kJ_per_mol": 11.4}, "the_broken_bond_in_PBE0-D3(BJ)": {"ligand": "I", "distances_Å": {"Cr–I": 2.485}, "bond_order": 0.9, "relaxed_force_constant_N_per_m": 165, "ligand's_intrinsic_charge_e": -0.31, "ligand's_Bader_charge_e": -0.39, "electronic_energy_to_part_the_unrelaxed_fragments_kJ_per_mol": 195, "their_relaxation_afterwards_kJ_per_mol": {"the rest": -6, "the ligand": 0}}, "ceilings_on_the_rate": {"method": "A rough ceiling, as no path was searched: the equilibrium constant, times the rate at which the two products would rejoin if every collision of hard spheres 5 Å across did so, and at most kT/h. A barrier to rejoining, a change of spin or the need to line up makes the real rate lower, perhaps by powers of ten. It's the forward rate alone, in the high-pressure limit, so a small molecule at a reactor's pressure can be far slower, and a surface far faster. The rates aren't checked against measurements, and an error of 10 kJ/mol changes one 8-fold at 300 °C. The methods share their entropies, whose error can be tenfold too, and isn't in the spread.", "200 °C": {"log10_of_the_rate_per_s": {"ωB97M-V": 3.2, "PBE0-D3(BJ)": -0.5, "r²SCAN-D4": -3.7, "ωB97M(2)": -1.6, "CCSD(T)": -1.5}, "spread_across_methods_in_powers_of_ten": 6.9, "in_ωB97M-V": {"set_by": "the products' parting", "ΔH_kJ_per_mol": 121, "log10_of_the_prefactor_of_exp(−ΔH/RT)_per_s": 16.6}}, "300 °C": {"log10_of_the_rate_per_s": {"ωB97M-V": 5.6, "PBE0-D3(BJ)": 2.5, "r²SCAN-D4": -0.1, "ωB97M(2)": 1.6, "CCSD(T)": 1.7}, "spread_across_methods_in_powers_of_ten": 5.7, "in_ωB97M-V": {"set_by": "the products' parting", "ΔH_kJ_per_mol": 121, "log10_of_the_prefactor_of_exp(−ΔH/RT)_per_s": 16.6}}, "400 °C": {"log10_of_the_rate_per_s": {"ωB97M-V": 7.2, "PBE0-D3(BJ)": 4.6, "r²SCAN-D4": 2.4, "ωB97M(2)": 3.9, "CCSD(T)": 3.9}, "spread_across_methods_in_powers_of_ten": 4.8, "in_ωB97M-V": {"set_by": "the products' parting", "ΔH_kJ_per_mol": 120, "log10_of_the_prefactor_of_exp(−ΔH/RT)_per_s": 16.6}}}, "species": [{"species": "CrI3", "name": "chromium triiodide", "formula": "CrI3", "spin": "quartet", "⟨S²⟩_in_ωB97M-V": 3.987, "spins_tried": ["doublet", "quartet"], "starts_relaxed": {"by the learned potential": 22, "by DFT, until clearly higher": 10}, "in_PBE0-D3(BJ)": {"bonds_to_the_centre": [{"ligand": "I", "count": 3, "distances_Å": {"Cr–I": 2.485}, "bond_order": 0.9, "relaxed_force_constant_N_per_m": 165, "ligand's_intrinsic_charge_e": -0.31}], "angles_degrees": {"I–Cr–I": [120]}, "centre's_charge_e": {"intrinsic": 0.93, "Bader": 1.18}, "centre's_intrinsic_spin_population": 3.61, "dipole_moment_D": 0.0, "highest_filled_level_eV": -7.58, "orbital_gap_eV": 2.76, "zero_point_energy_kJ_per_mol": 5.5, "entropy_at_298_K_J_per_mol_K": 392, "strongest_harmonic_infrared_bands_[cm⁻¹,km/mol]": [[327, 94]], "atoms_Å": "Cr 0.000 0.000 0.000; I 0.564 -2.416 0.136; I -2.253 0.708 -0.774; I 1.687 1.708 0.642"}}, {"species": "CrI2", "name": "chromium diiodide", "formula": "CrI2", "spin": "quintet", "⟨S²⟩_in_ωB97M-V": 6.056, "spins_tried": ["singlet", "triplet", "quintet"], "starts_relaxed": {"by the learned potential": 22, "by DFT, until clearly higher": 9}, "in_PBE0-D3(BJ)": {"bonds_to_the_centre": [{"ligand": "I", "count": 2, "distances_Å": {"Cr–I": 2.521}, "bond_order": 0.82, "relaxed_force_constant_N_per_m": 154, "ligand's_intrinsic_charge_e": -0.47}], "angles_degrees": {"I–Cr–I": [151]}, "centre's_charge_e": {"intrinsic": 0.94, "Bader": 1.07}, "centre's_intrinsic_spin_population": 4.23, "dipole_moment_D": 1.61, "highest_filled_level_eV": -7.16, "orbital_gap_eV": 2.68, "zero_point_energy_kJ_per_mol": 3.1, "entropy_at_298_K_J_per_mol_K": 343, "strongest_harmonic_infrared_bands_[cm⁻¹,km/mol]": [[169, 4], [334, 89]], "atoms_Å": "Cr 0.000 0.000 0.000; I -2.311 -0.015 1.007; I 1.794 -1.035 -1.437"}}, {"species": "I", "name": "iodine atom", "formula": "I", "smiles": "[I]", "spin": "doublet", "⟨S²⟩_in_ωB97M-V": 0.753}], "notes_on_the_results": {"doubts": ["ωB97M-V's reaction energy is 42 kJ/mol below CCSD(T)'s 197 (both electronic), so the main value is unsure.", "CCSD(T) is unsure for CrI3, whose T1 diagnostic is 0.042.", "The DFT code warned of CrI3 in CCSD(T) (reference not lowest), so that method's value is less sure.", "The DFT code warned of CrI2 in CCSD(T) (reference not lowest), so that method's value is less sure."]}, "run_times": ["search over shapes, conformers and spins, with the learned potential OrbMol-v2, 2 runs (3 to 4 atoms): 17 to 23 s each on 4 vCPUs (AMD EPYC).", "PBE0-D3(BJ) relaxations and vibrations, in the DFT code, 3 runs (1 to 4 atoms): 6 to 4,859 s each on 4 vCPUs (AMD EPYC).", "single points in four functionals, with PBE0's charges and bond orders, in the DFT code, 3 runs (1 to 4 atoms): 7 to 439 s each on 4 vCPUs (AMD EPYC).", "PBE0 single points without and with spin–orbit coupling, in the DFT code, 3 runs (1 to 4 atoms): 4 to 188 s each on 4 vCPUs (AMD EPYC).", "CCSD(T) in a triple-zeta basis, and MP2 in a quadruple-zeta one, in the DFT code, 2 runs (4 atoms): 1,765 to 1,911 s each on 16 vCPUs (AMD EPYC).", "CCSD(T) in a triple-zeta basis, and MP2 in a quadruple-zeta one, in the DFT code, 2 runs (3 atoms): 273 to 279 s each on 8 vCPUs (AMD EPYC, Intel Xeon).", "CCSD(T) in a triple-zeta basis, and MP2 in a quadruple-zeta one, in the DFT code (1 atoms): 5 s on 4 vCPUs (AMD EPYC).", "PBE0-D3(BJ) single points of the two unrelaxed fragments, in the DFT code (3 atoms): 26 s on 4 vCPUs (AMD EPYC)."]}